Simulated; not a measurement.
{"formula": "Ca3Ni6Si2", "space_group": "Im-3m", "property": "relaxed structure and formation energy", "method": {"name": "r²SCAN", "program": "dft", "known_error": "On alloys and other crystals with few anions or none in our tests, it missed measured formation enthalpies by 0.05 eV per atom and volumes by 1.5% on average. Its competing phases and elements may have used any of our builds. Put on one zero, their energies agreed within 0.13 meV per atom in nine of ten, but about one magnetic run in fifty ended in another state."}, "notes": ["A learned potential took the relaxation's first steps, and DFT finished it. No distortion of lower symmetry was looked for, except any that an order of spins or orbitals brings, so the crystal may be unstable against one.", "In our tests the cohesive energies of 22 transition metals missed by 0.4 eV per atom on average, and a compound carries its elements' errors in proportion.", "The states at the Fermi level are averaged over about 0.1 eV.", "The formation energy is relative to fcc Ca, ferromagnetic fcc Ni and diamond Si.", "Our list of phases has no other structure of this formula, so none was compared."], "structure": {"cell": {"a": 8.764}, "sites": [["Ca", "12e", 0.2929, 0, 0], ["Ni", "24h", 0, 0.323, 0.323], ["Si", "8c", 0.25, 0.25, 0.25]], "relaxed_in": "r²SCAN", "before_relaxation": {"source": "a calculated one from the Alexandria database", "space_group": "Im-3m", "cell": {"a": 8.843}, "sites": [["Ca", "12e", 0.2924, 0, 0], ["Ni", "24h", 0, 0.3233, 0.3233], ["Si", "8c", 0.25, 0.25, 0.25]]}}, "values": {"formation_energy_eV_per_atom": -0.394, "energy_above_hull_meV_per_atom": 36, "cohesive_energy_eV_per_atom": 4.35, "band_gap_eV": 0.0, "states_at_fermi_level_per_eV_per_atom": 0.47, "unenhanced_sommerfeld_coefficient_mJ_per_K2_per_mol_of_atoms": 1.1, "density_g_per_cm3": 5.21, "volume_Å3_per_atom": 15.3, "magnetic_order": "antiferromagnetic", "kind_of_order_is_decided_in_this_method": true, "net_moment_μB_per_formula_unit": 0.0, "dimensions_of_bonding": 3, "is_polar": false, "nearest_neighbours_Å": {"Ni–Si": 2.37, "Ca–Ni": 2.84}, "neighbours": {"Ca": "8 Ni (4 at 2.84 and 4 at 2.85 Å), 4 Si at 3.12 Å and 5 Ca at 3.63 Å", "Ni": "2 Si at 2.37 Å, 4 Ni at 2.54 Å and 4 Ca (2 at 2.84 and 2 at 2.85 Å)", "Si": "6 Ni at 2.37 Å and 6 Ca at 3.12 Å [icosahedron]"}, "lowest_mixture_of_other_formulas": [{"formula": "CaNi2Si", "space_group": "P6_3/mmc", "share_of_atoms": 0.727, "formation_energy_eV_per_atom": -0.546, "structure_is_from": "the Materials Project"}, {"formula": "CaNi2", "space_group": "Fd-3m", "share_of_atoms": 0.273, "formation_energy_eV_per_atom": -0.121, "structure_is_from": "the Materials Project"}], "energy_above_that_mixture_meV_per_atom": 36}, "notes_on_the_results": {"notes": ["The hull is built from a list of measured and predicted phases of these elements, in the same method. Most of those were relaxed by a learned potential and then loosely by DFT, which in a few left the potential's cell as it was. Unlike the crystal, the competing phases and elements weren't searched for opposed orders of spins that no one atom holds, which could lower some of them.", "The relaxed crystal is itself among the listed phases, one from Alexandria.", "Each spin is spread over several atoms or lies between them. The spin density's absolute value adds up to 0.46 μB per formula unit, and the moments within atomic spheres, without their signs, to 0.11. The state that counts as parallel spins has a net moment of 0.46 μB per formula unit. DFT often gives a metal weak moments that the real one lacks, so this one's may not be real."]}, "run_times": {"relaxation_and_ground_state": ["The learned potential PET-OMat, first guess at the structure, which DFT may not use (22 atoms): 10 s on 4 vCPUs (AMD EPYC).", "r²SCAN single point, 7 runs (22 atoms): from 20 s (5×5×5 k-mesh, light settings) to 40 s (5×5×5 k-mesh, spin-polarised, light settings) on 4 vCPUs (Intel Xeon), summing to 3.5 min.", "r²SCAN single point, 7 runs (spin-polarised): from 13 s (44 atoms, 54 k-points, light settings) to 68 s (22 atoms, 5×5×5 k-mesh, light settings) on 16 vCPUs, summing to 3.3 min.", "r²SCAN relaxation, 2 runs (22 atoms, 5×5×5 k-mesh): 12 s (spin-polarised, 5 steps) and 13 s (4 steps) on 16 vCPUs.", "r²SCAN single point, 12 runs (spin-polarised): from 19 s (22 atoms, 4×4×4 k-mesh, light settings) to 13 min (44 atoms, 128 k-points) on 4 vCPUs (Intel Xeon), summing to 50 min.", "r²SCAN single point with band energies (44 atoms, 128 k-points, bands at 36 k-points, spin-polarised): 86 s on 16 vCPUs (Intel Xeon).", "Together these used 5.0 vCPU-hours."]}}